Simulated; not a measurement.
{"formula": "CaSc5Ag6", "space_group": "Immm", "property": "optical response and colour of a metal", "method": {"name": "r²SCAN", "program": "dft", "known_error": "In our tests on 21 metals, its reflectance near 633 nm missed the measured one by 4 percentage points in the median, but by 19 to 28 in copper, TiN and AuAl₂, and in an earlier test by 38 in VN."}, "notes": ["The spectrum is that of independent particles, without local fields or spin–orbit coupling. The free electrons' damping isn't calculated, but taken as 0.1 eV. The transitions between bands are smeared by 0.1 eV, and their lifetimes, which would smooth peaks and dips, are left out.", "A reflectance is a flat surface's at normal incidence, and the colour is that of its mirror reflection in daylight. They and ε are means over polarisations. The film is free-standing and has that mean ε, and the sunlight is AM1.5G. The sphere is far smaller than the wavelength, and a value for a range is a mean over photon energy.", "r²SCAN puts the filled d bands of Ag too high, so any transitions from them begin too low, in a true metal by some tenths of an eV.", "The lowest plasmon is taken as the first energy at which ε₁ rises through zero with an ε₂ under 2, or under 5 if that zero is sharp. The strongest peak of energy loss can lie far higher. Over 8 eV ε₁ often grazes zero, so the plasmon can be many eV wide, and another zero could have counted. Its energy hasn't been tested against measurement."], "values": {"unscreened_plasma_energy_of_free_electrons_eV": 4.32, "least_unscreened_plasma_energy_over_polarisations_eV": 3.98, "polarisation_of_plasmon_and_onset": "along b", "lowest_plasmon_eV": 11.07, "interband_onset_eV": null, "reflectance_percent": {"450 nm": 38, "550 nm": 38, "633 nm": 47, "650 nm": 49}, "permittivity_at_633_nm": {"ε1": -2.8, "ε2": 7.2}, "interband_ε2": {"0.5 eV": 61, "0.75 eV": 20, "1 eV": 11, "1.25 eV": 6.9, "1.5 eV": 7.0, "2 eV": 6.9, "3 eV": 7.0, "5 eV": 6.0}, "plasmonic_quality_−ε1/ε2_at_633_nm": 0.39, "colour_CIELAB": {"L*": 69, "a*": 6, "b*": 3, "C*": 7}, "sunlight_absorbed_by_an_opaque_piece_percent": 40, "daylight_through_a_10_nm_film_percent": 50, "width_of_hyperbolic_range_eV": 0.0, "absorption_of_a_small_sphere_in_water_um2_per_um3": {"400 to 700 nm": 31, "700 to 1350 nm": 9.9}, "mean_interband_ε2_from_800_to_2500_nm": 16}, "structure": {"cell": {"a": 4.878, "b": 6.925, "c": 14.634}, "sites": [["Ca", "2a", 0, 0, 0], ["Sc", "2d", 0.5, 0, 0.5], ["Sc", "4i", 0, 0, 0.3311], ["Sc", "4j", 0.5, 0, 0.164], ["Ag", "4h", 0, 0.2277, 0.5], ["Ag", "8l", 0, 0.2633, 0.1735]], "relaxed_in": "r²SCAN", "starting_structure": "a calculated one from the Alexandria database"}, "ground_state": {"method": "r²SCAN", "program": "dft", "energy_above_hull_meV_per_atom": 24, "magnetic_order": "none"}, "notes_on_the_results": {"notes": ["The free electrons' plasma energy is 4.32 eV (4.4 along a, 4.6 along b and 4.0 along c). The plasmon is given for light polarised along b, where the crystal conducts best. That polarisation's ε₁ first rises through zero at 2.37 eV, but with an ε₂ of 6.9 that is too damped to count as a plasmon. The lowest zero that is sharp, or has little loss, is the plasmon at 11.07 eV.", "Up to 8 eV, the mean ε₂ of the transitions between bands has a local peak of 8.3 at 5.8 eV. For light polarised along b, the ε₂ of the transitions between bands is already over 1 at 0.3 eV, the lowest energy that is looked at, so no onset is given. A clear window, in which it stays under 1 just above the plasmon, is looked for only where the plasmon lies under 5 eV.", "Between 0.5 and 5 eV, a small sphere of it in water absorbs with its most prominent peak at 4.04 eV, where its cross-section for each volume is 49 μm² per μm³ and ε is 0.41 + 5.0i for the polarisation that absorbs most. The sphere's plasmon needs ε₁ near −3.5 and a small ε₂.", "From 2.30 eV to 3.27 eV, ε₁ is negative for one polarisation and positive for another, and that is the widest of several such stretches. But to count as hyperbolic it has to be larger in size than ε₂ in both, and no such range is 0.05 eV wide. Within that stretch it comes nearest at 2.92 eV, where ε is −0.48 + 7.1i along a, 0.47 + 7.0i along b and −0.09 + 7.5i along c."]}, "run_times": {"this_property": ["r²SCAN single point with independent-particle optics (12 atoms, 243 k-points, 192 bands, k·p interpolation between the k-points): 4.0 min on 4 vCPUs (AMD EPYC)."]}}